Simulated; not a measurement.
{"formula": "Ba2NiOsO6", "space_group": "P-3m1", "property": "optical response and colour of a metal", "method": {"name": "r²SCAN+U (U = 2.4 eV on Ni)", "program": "dft", "known_error": "In our tests on 21 metals, its reflectance near 633 nm missed the measured one by 4 percentage points in the median, but by 19 to 28 in copper, TiN and AuAl₂, and in an earlier test by 38 in VN."}, "notes": ["The spectrum is that of independent particles, without local fields or spin–orbit coupling. The free electrons' damping isn't calculated, but taken as 0.1 eV. The transitions between bands are smeared by 0.1 eV, and their lifetimes, which would smooth peaks and dips, are left out.", "A reflectance is a flat surface's at normal incidence, and the colour is that of its mirror reflection in daylight. They and ε are means over polarisations. The film is free-standing and has that mean ε, and the sunlight is AM1.5G. The sphere is far smaller than the wavelength, and a value for a range is a mean over photon energy.", "These are the figures of the magnetic order that is given, and can change much with that order. The plasma energy and colour can be far off if the moments are false.", "The lowest plasmon is taken as the first energy at which ε₁ rises through zero with an ε₂ under 2, or under 5 if that zero is sharp. The strongest peak of energy loss can lie far higher.", "The remaining notes are on the crystal's structure and ground state.", "The magnetic orders were compared without spin–orbit coupling, which is strong on Os, and can change which is lowest.", "r²SCAN+U can choose the wrong magnetic order, or give one to a crystal that really has none."], "caution": "The crystal's structure or ground state is in some doubt; see the notes after the results.", "values": {"unscreened_plasma_energy_of_free_electrons_eV": 0.76, "least_unscreened_plasma_energy_over_polarisations_eV": 0.12, "polarisation_of_plasmon_and_onset": "across c", "lowest_plasmon_eV": 0.7, "interband_onset_eV": null, "width_of_clear_window_above_plasmon_eV": 1.52, "reflectance_percent": {"450 nm": 27, "550 nm": 23, "633 nm": 20, "650 nm": 20}, "permittivity_at_633_nm": {"ε1": 6.9, "ε2": 0.66}, "interband_ε2": {"0.5 eV": 3.1, "0.75 eV": 0.09, "1 eV": 0.69, "1.25 eV": 0.8, "1.5 eV": 0.68, "2 eV": 0.77, "3 eV": 6.3, "5 eV": 1.4}, "colour_CIELAB": {"L*": 54, "a*": 0, "b*": -7, "C*": 7}, "sunlight_absorbed_by_an_opaque_piece_percent": 79, "daylight_through_a_10_nm_film_percent": 77, "width_of_hyperbolic_range_eV": 0.04, "absorption_of_a_small_sphere_in_water_um2_per_um3": {"400 to 700 nm": 4.8, "700 to 1350 nm": 1.3}, "mean_interband_ε2_from_800_to_2500_nm": 0.67}, "structure": {"cell": {"a": 5.742, "c": 14.095}, "sites": [["Ba", "2c", 0, 0, 0.2489], ["Ba", "2d", "1/3", "2/3", 0.0901], ["Ba", "2d", "1/3", "2/3", 0.4032], ["Ni", "1a", 0, 0, 0], ["Ni", "2d", "1/3", "2/3", 0.6516], ["Os", "1b", 0, 0, 0.5], ["Os", "2d", "1/3", "2/3", 0.8417], ["O", "6i", 0.1588, 0.8412, 0.5772], ["O", "6i", 0.1722, 0.8278, 0.9166], ["O", "6i", 0.5145, 0.4855, 0.2449]], "relaxed_in": "r²SCAN+U (U = 2.4 eV on Ni)", "starting_structure": "a measured one from the Crystallography Open Database"}, "ground_state": {"method": "r²SCAN+U", "program": "dft", "energy_above_hull_meV_per_atom": 0, "magnetic_order": "ferrimagnetic", "kind_of_order_is_decided_in_this_method": false}, "notes_on_the_results": {"notes": ["The free electrons' plasma energy is 0.76 eV (0.9 across c and 0.1 along c). The plasmon is given for light polarised across c, where the crystal conducts best. With the transitions between bands, the lowest plasmon lies at 0.70 eV, where that polarisation's ε₁ rises through zero and ε₂, with the free electrons' part, is 0.35. By axis, the lowest plasmons are: 0.70 eV across c and 0.64 eV along c.", "Up to 8 eV, the mean ε₂ of the transitions between bands has local peaks of 0.85 at 1.3 eV and 7.9 at 3.2 eV. For light polarised across c, the ε₂ of the transitions between bands is already over 1 at 0.3 eV, the lowest energy that is looked at, so no onset is given. But it falls under 1 higher up. Counting only energies below 5 eV, it stays there longest from 0.57 eV, and that stretch ends at 2.22 eV. It stays under 1 from the plasmon up to 2.22 eV, which is a clear window of 1.52 eV.", "Between 0.5 and 5 eV, a small sphere of it in water absorbs with its most prominent peak at 0.57 eV, where its cross-section for each volume is 48 μm² per μm³ and ε is −3.3 + 0.67i for the polarisation that absorbs most. The sphere's plasmon needs ε₁ near −3.5 and a small ε₂.", "From 0.64 eV to 0.70 eV, ε₁ is negative for one polarisation and positive for another. But to count as hyperbolic it has to be larger in size than ε₂ in both, and no such range is 0.05 eV wide. Within that stretch it comes nearest at 0.65 eV, where ε is −1.4 + 0.56i across c and 0.52 + 0.08i along c.", "The remaining notes are on the crystal's structure and ground state.", "The magnetic order is undecided, since the lowest states are too close to rank with confidence.", "The Os ions lie on a symmetry axis and, by a rough count from the net moment, may have their d level partly filled. Uniform strains that split it led to no clearly lower state, but no run started from a Jahn–Teller distortion that alternates from ion to ion. So r²SCAN+U could have missed a gap that needs such a distortion, or an order of the orbitals or charges.", "The ground state's Fermi level lies about 0.2 eV below a gap of about 0.5 eV, with 3 holes between them for every 30 atoms.", "The crystal comes out as a metal with its U, which suits insulators: a U favours moments, and an order of charges or orbitals that would open a gap can be missed.", "Spin–orbit coupling takes the ground state's density of states at the Fermi level from 0.53 to 0.37 per eV per atom. So large a change may come from a sharp peak, and is then unreliable."]}, "run_times": {"this_property": ["r²SCAN+U single point with independent-particle optics (30 atoms, 243 k-points, 322 bands, k·p interpolation between the k-points, spin-polarised): 2.5 min on 16 vCPUs (AMD EPYC)."]}}